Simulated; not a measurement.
{"material": "amorphous Hf₀.₆Si₀.₄O₂ on GaP", "family": "amorphous insulators on silicon, germanium and other cubic channels", "design": {"channel": "GaP", "host": "Hf", "guest": "Si", "share": 0.4, "nitrogen": 0}, "what": "band alignment of amorphous Hf₀.₆Si₀.₄O₂ and GaP(001), as the mean of 10 stacks", "method": "A stack is periodic, with two abrupt interfaces on GaP(001), and has no native oxide, interlayer, hydrogen or fixed charge. Both of the channel's faces end in Ga. The insulator has just enough extra anions to take the electrons of the faces' cut bonds. The insulator was melted and quenched between the faces by the learned potential PET-MAD, with every mass set to 25 u, under restraints that keep the channel whole, its back bonds free of anions, the anions apart and the film unpolarised. Then r²SCAN relaxed it for up to about eight steps at one k-point, with the channel's inner planes held, and lined up the two sides by the potentials at their atoms. The insulator's edges are medians over 6 cells of the glass alone, which PET-MAD quenched and r²SCAN relaxed. They are from PBE0 with 1/ε∞ of exact exchange, in one snapshot of PET-MAD's zero-point and 300 K vibrations. The channel's edges are HSE06's at r²SCAN's lattice, with the valence edge raised as spin–orbit coupling raises r²SCAN's. The code is our DFT code, but for the channel's lattice and spin–orbit shift and the glass's ε∞, which are VASP's. The optical permittivity is from r²SCAN in VASP.", "check_against_measurements": {"summary": "This method failed its check, against internal photoemission from one group on 12 channels and photoemission from seven groups on silicon. Between channels, a change in the insulator's conduction edge over the channel's valence edge was 0.68 eV off (root mean square), where 0.5 was allowed and predicting no change gives 0.70. A change of insulator was 0.69 eV off for electrons, against 0.64, and 0.87 for holes, against 0.92. Without silica, both were about twice as far off as predicting no change. Against internal photoemission, the conduction edges of insulators other than silica lay 0.5 eV too low on silicon, on average, and 0.5 eV too high on germanium. Barriers for holes were 0.7 eV too high on average, and Al₂O₃'s and HfO₂'s on silicon 0.9 to 2.3 eV too high. Nine of the alloy channels weren't compared, SiGe among them. The channel's gap, which the barrier for electrons subtracts, is unchecked, as are the density, the permittivity and the bonds.", "properties": {}}, "caveats": ["The potential feels no long-range field, and it sets where the ions near the interface end up, and so the interface's dipole. Melting eight pairs again in r²SCAN moved their mean barriers by up to 0.7 eV, and the standard errors leave that out.", "A stack has a gap if r²SCAN gives it over 0.3 eV at its one k-point. The others are averaged in, and the mean is unsound if they are the majority.", "By our own rule, a cell is partly crystallised if its cations' strongest Bragg peak is over half a perfect crystal's. Glassy ones have 0.15 to 0.4 of it, and some lie between.", "The hybrid's gaps of these glasses can miss those of real films by about 2 eV either way. Silica's is 9.9 eV against a measured 8.9 (Afanas'ev and Stesmans, 2000)."], "percent_of_stacks_with_a_gap": 100.0, "channel_gap_ev": 2.237, "values": {"electron_barrier_ev": 2.236, "hole_barrier_ev": 2.903, "insulator_gap_ev": 7.376, "density_g_cm3": 5.675, "optical_permittivity": 3.046}, "standard_errors_of_sampling": {"electron_barrier_ev": 0.118, "hole_barrier_ev": 0.084, "insulator_gap_ev": 0.101, "density_g_cm3": 0.125, "optical_permittivity": 0.05}, "standard_deviation_between_stacks_ev": 0.245, "with_the_glass_edges_from": {"r2scan": {"electron_barrier_ev": 1.294, "hole_barrier_ev": 1.382}, "hse06": {"electron_barrier_ev": 1.65, "hole_barrier_ev": 2.16}, "dielectric_dependent_pbe0_at_rest": {"electron_barrier_ev": 2.285, "hole_barrier_ev": 3.075}}, "partly_crystallised_but_counted_with_the_rest": {"stacks": "0 of 10", "cells_of_the_glass": "0 of 6"}, "definitions": "The barrier for holes is the channel's valence edge less the insulator's, and that for electrons is the insulator's conduction edge less the channel's. By our own rule, the glass's valence edge passes over one filled level for every 20 anions, which in oxides usually puts it 0.2 to 0.7 eV under the highest, and with nitrogen can put it further. Its conduction edge passes over up to as many empty levels that are spread over fewer than ten atoms.", "run_times": ["r²SCAN and HSE06 on the channel's crystal in our DFT code (8 atoms): 15 s on 16 vCPUs (AMD EPYC).", "melt, quench and vibrations of the glass with PET-MAD, 6 runs (105 atoms): 1,187 to 1,259 s each on 4 vCPUs (Intel Xeon).", "r²SCAN relaxation of the glass in our DFT code, 6 runs (105 atoms): 178 to 429 s each on 16 vCPUs (AMD EPYC, Intel Xeon).", "levels of the glass in our DFT code, once with HSE06 and twice with dielectric-dependent PBE0, 6 runs (105 atoms): 356 to 573 s each on 16 vCPUs (AMD EPYC, Intel Xeon).", "melt and quench of the insulator on the channel with PET-MAD, 10 runs (220 atoms): 977 to 1,707 s each on 16 vCPUs (AMD EPYC).", "r²SCAN relaxation of the stack in our DFT code, 10 runs (220 atoms): 236 to 488 s each on 16 vCPUs (Intel Xeon)."]}